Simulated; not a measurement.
{"formula": "BaSe", "space_group": "Fm-3m", "property": "the optical frequencies, with the atoms that move in each", "method": {"name": "lattice dynamics at Γ, starting from the crystal as relaxed in BEEF-vdW", "program": "VASP 6.6.1", "run_in": "BEEF-vdW", "as_run": ["VASP calculated the vibrations at Γ from displacements in BEEF-vdW, for the relaxed crystal."], "in_general": "The harmonic frequencies at the zone centre of the primitive cell are calculated in the ground state's own method and magnetic order, for a metal or an insulator. They leave out the longitudinal shift, anharmonicity and the rest of the zone, so they can't show that a crystal is stable. Against 15 or more crystals' measurements, r²SCAN's and HSE06's highest frequency was typically 2 or 3% off, more if soft. Our DFT code gives the force constants, or VASP the forces on displaced atoms, from which our own scripts take them. The scripts impose the crystal's symmetry and the acoustic sum rule, and find the modes."}, "notes": ["VASP calculated the vibrations at Γ from displacements in BEEF-vdW, for the relaxed crystal."], "values": {"lowest_optical_vibration_at_Γ_in_cm⁻¹": 99, "highest_vibration_at_Γ_without_the_longitudinal_shift_in_cm⁻¹": 99}, "structure": {"cell": {"a": 6.702}, "sites": [["Ba", "4a", 0, 0, 0], ["Se", "4b", 0.5, 0.5, 0.5]], "relaxed_in": "BEEF-vdW", "starting_structure": "a measured one from the Crystallography Open Database"}, "notes_on_the_results": {"notes": ["Optical vibrations at Γ in cm⁻¹: 99 (×3). Its kinetic energy is 63% Se and 37% Ba. In a polar crystal these are the transverse frequencies.", "Each element's frequency in cm⁻¹, if one of its atoms moved in every primitive cell, all in step, with the other atoms held, as a root mean square over sites and directions: Ba 60 and Se 79. The root mean square of all the frequencies at Γ, with the three acoustic ones as zero, is 70 cm⁻¹."]}, "run_times": {"this_calculation": ["VASP, BEEF-vdW forces in one displaced cell for Γ phonons, 2 runs (2 atoms, 6×6×6 k-mesh): 27 to 32 s each on 16 vCPUs (AMD EPYC)."]}}